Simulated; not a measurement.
{"series": "Crystals in Fm-3m with 1 Li, 2 Ni and 1 X in the primitive cell (further candidates)", "what_changes": "the element X, and at times its site or the structure's type", "about": "These values are gathered from the members' own records, and the series may have further members that aren't given here. A pair of members is compared in the methods that have both. The methods disagree on it if two put it in opposite orders, each by more than any stated margin, and it's otherwise too close to tell if one is within that margin. Signs are counted likewise. A percentage is null where the mean size is within the margin. Agreement between methods doesn't show that they're right.", "quantities": [{"quantity": "the mean ρλ at 295 K, in 1e-16 Ω m²", "methods_and_checks": ["Plane-wave PAW DFT, on perfect crystals, each at its functional's own 0 K lattice."], "members": [{"member": "LiNi2Si (space group Fm-3m)", "note": "In HSE06 the program warned of a possible lower state, with a gap or unpaired spins, though true metals can get that warning too. A search of the primitive cell found one 39 meV an atom lower, with moments of up to 0.61 µB. All other HSE06 values here are of the higher state. In HSE06 the lower one's mean ρλ is 11.3e-16 Ω m², or 1.78 times the higher one's. Hybrids tend to overstate metals' magnetism, and no finer mesh was tried, so the real crystal may have no such state.", "r²SCAN": 6.31, "PBEsol": 6.26, "RPBE": 6.54, "r²SCAN with spin–orbit coupling": 6.34, "LAK": 6.37, "TASK": 6.27, "HSE06": 6.34}, {"member": "LiNi2Ge (space group Fm-3m)"}, {"member": "LiNi2Sn (space group Fm-3m)", "note": "Its lattice has imaginary harmonic phonons at 295 K in r²SCAN, PBEsol, RPBE and r²SCAN with spin–orbit coupling, of up to 1.9i meV. Whether the real crystal keeps this structure wasn't calculated. In HSE06 the program warned of a possible lower state, with a gap or unpaired spins, though true metals can get that warning too. A search of the primitive cell found one 43 meV an atom lower, with moments of up to 0.73 µB. All other HSE06 values here are of the higher state. In HSE06 the lower one's mean ρλ is 12.6e-16 Ω m², or 1.72 times the higher one's. Hybrids tend to overstate metals' magnetism, and no finer mesh was tried, so the real crystal may have no such state.", "r²SCAN": 7.33, "PBEsol": 7.23, "RPBE": 7.61, "r²SCAN with spin–orbit coupling": 7.37, "LAK": 7.39, "TASK": 7.33, "HSE06": 7.35}]}, {"quantity": "the bulk's mean phonon-limited resistivity at 295 K, in µΩ cm", "methods_and_checks": ["Plane-wave PAW DFT, on perfect crystals, each at its functional's own 0 K lattice. The linearised Boltzmann equation was solved with harmonic phonons and their couplings from density-functional perturbation theory. It leaves out thermal expansion, anharmonicity, defects, and scattering by other electrons or by spins. A mean resistivity is that of the mean conductivity. A mean free path is the Fermi surface's ρλ over the resistivity, unless it's weighted by the current. This method missed its lab check. At room temperature the main method differed from the measured phonon-limited resistivities of 10 compounds by a factor of 1.6 on average (7 too low). Studies of one compound can differ by 70%. It differed from 16 less certain values, most of which include defects' resistance, by a factor of 1.9 on average (15 too low)."], "members": [{"member": "LiNi2Si (space group Fm-3m)", "r²SCAN": 6.28, "PBEsol": 5.92, "RPBE": 6.88}, {"member": "LiNi2Ge (space group Fm-3m)"}, {"member": "LiNi2Sn (space group Fm-3m)", "note": "Its lattice has imaginary harmonic phonons at 295 K in r²SCAN, PBEsol, RPBE and r²SCAN with spin–orbit coupling, of up to 1.9i meV. Whether the real crystal keeps this structure wasn't calculated."}]}, {"quantity": "the mean resistivity of a 10 nm square line with diffuse walls at 295 K, in µΩ cm", "methods_and_checks": ["Plane-wave PAW DFT, on perfect crystals, each at its functional's own 0 K lattice. Each film or square line is a flawless single crystal at 295 K, with the bulk's bands, and with walls that are assumed to scatter every electron diffusely. Grain boundaries, liners, surface states and confinement are left out, so the narrowest widths only show that model's limit. It's solved in the relaxation-time approximation, in which each state takes the transport time of the nearest patch of the Fermi surface in the bulk's full Boltzmann solution for scattering by phonons. A mean is over 192 evenly spread orientations, as for long grains in series. This model passed its lab check on elemental metals' films. With diffuse faces the main method differed from 16 measured rises in resistivity of thin single-crystal films, of 6 elemental metals and nearly all from one laboratory, by 39% on average (12 too low), where our limit for passing is 50%, and gave about half of the one magnet's. It differed from 12 less certain values by a factor of 1.5 on average. An earlier study of this model missed a stricter limit on more films. Lines are unchecked. No compound has a firm check."], "members": [{"member": "LiNi2Si (space group Fm-3m)", "r²SCAN": 13.3, "PBEsol": 12.8, "RPBE": 14.0}, {"member": "LiNi2Ge (space group Fm-3m)"}]}]}